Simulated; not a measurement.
{"formula": "Pb2NiWO6", "space_group": "Fm-3m", "property": "dielectric response", "method": {"name": "r²SCAN+U (U = 2.4 eV on Ni and 3 eV on W) finite displacements for the vibrations and the Born charges, by forces and Berry phases, and HSE06 perturbation theory for the electronic permittivity, at 0 K, in its magnetic order and averaged over that order's domains", "program": "dft", "known_error": "In our tests of this method on magnetic insulators in which HSE06 gave a value, most of them with a U, the electronic permittivity was typically 5% from the measured one (12 crystals, whose mean errors reached 10%), and the static one typically 7% (15, many measured at room temperature, whose mean errors reached 21%)."}, "notes": ["The indices and the reflectance, at normal incidence, hold well below the gap and above the vibrations, and the polarisability is by Clausius and Mossotti's relation.", "Tensors have x along a and y in the plane of a and b, and a Born tensor is that of the atom at its site's listed position, with a row for each direction of the field.", "The listed frequencies are harmonic, at Γ and transverse, with each degenerate set given once, and a negative one is imaginary. Stability away from Γ wasn't calculated.", "The values leave out spin–orbit coupling.", "The remaining notes are on the crystal's structure and ground state.", "In our tests on oxides of divalent Mn or Ni, the gap in r²SCAN with a U was mostly too narrow, by up to 1.8 eV.", "With spin–orbit coupling a gap in r²SCAN+U is usually too narrow, so it needn't be nearer the real one than the gap without.", "r²SCAN+U can choose the wrong magnetic order, or give one to a crystal that really has none."], "caution": "Some of these results are doubtful; see the notes after them.", "structure": {"cell": {"a": 7.954}, "sites": [["Pb", "8c", 0.25, 0.25, 0.25], ["Ni", "4a", 0, 0, 0], ["W", "4b", 0.5, 0.5, 0.5], ["O", "24e", 0.2587, 0, 0]], "relaxed_in": "r²SCAN+U (U = 2.4 eV on Ni and 3 eV on W)", "starting_structure": "a calculated one from the Materials Cloud three-dimensional crystals database, as copied in the data set Massive Atomic Diversity"}, "values": {"static_permittivity": null, "electronic_permittivity": 6.0, "ionic_permittivity": null, "refractive_index": 2.45, "principal_refractive_indices": [2.449, 2.449, 2.449], "birefringence": 0.0, "reflectance_below_the_gap": 0.177, "electronic_polarisability_Å3_per_formula_unit": 18.8, "static_permittivity_tensor": null, "electronic_permittivity_tensor": [[6.0, 0, 0], [0, 6.0, 0], [0, 0, 6.0]], "born_charges_e": [{"site": "Pb", "mean": 3.87}, {"site": "Ni", "mean": 2.68}, {"site": "W", "mean": 7.19}, {"site": "O", "mean": -2.94, "tensor": [[-4.23, 0, 0], [0, -2.29, 0], [0, 0, -2.29]]}], "infrared_active_frequencies_cm-1": [-56, 242, 261, 601], "permittivity_that_each_adds": null, "other_optical_frequencies_cm-1": [-131, 44, 225, 383, 610, 849], "highest_polar_longitudinal_frequency_cm-1": 713}, "ground_state": {"method": "r²SCAN+U", "program": "dft", "energy_above_hull_meV_per_atom": 39, "magnetic_order": "antiferromagnetic"}, "notes_on_the_results": {"notes": ["Those differ slightly, which adds to the error of any difference between the runs, and can by itself fail a check.", "Perturbation theory here doesn't take r²SCAN with spin, so the electronic permittivity is HSE06's, on the same structure. The field's k-mesh was a little too coarse. So HSE06's response is corrected by half of the change that PBEsol+U shows from that mesh to a converged one, since HSE06's electronic permittivity changed by about that share in our tests. Uncorrected, the mean electronic permittivity is 5.92.", "The static permittivity is too unsure to count as a result. A vibration at Γ is imaginary, at 131i cm⁻¹, so in r²SCAN+U the crystal would distort, unless zero-point motion or heat holds it. The ions' response holds only at a minimum. Moving the atoms along the vibration at 131i cm⁻¹ would lower the space group to I4/m, R-3 or C2/m, or further, depending on how its components are combined. From the electrons and the real vibrations alone, the static permittivity would be 19.0. That leaves out a polar vibration that came out imaginary or at zero, so a real crystal's value may be far higher for a field along that vibration's dipole.", "The lowest optical vibration's kinetic energy is 100% O, and the highest one's 100% O.", "The structure's symmetry forbids piezoelectricity.", "For comparison, the crystal was relaxed again and calculated wholly in PBEsol, with a U of 6.2 eV on Ni and 6.2 eV on W. Its volume there is 0.8% smaller. Its gap on the k-mesh is then 2.92 eV. That gives a mean electronic permittivity of 6.98 and no firm static one, with the lowest vibration at 141i cm⁻¹. That relaxation, and any run in PBEsol with phonons or Berry phases, count in this record's times, but not in its values."]}, "run_times": {"this_property": ["r²SCAN+U finite-difference Γ-point phonons with their ground state (20 atoms, 32 k-points, spin-polarised): 1.9 min on 16 vCPUs (AMD EPYC).", "r²SCAN+U single point with Berry-phase polarisation (20 atoms, 4×4×4 k-mesh, spin-polarised): 18 s on 4 vCPUs (AMD EPYC).", "r²SCAN+U single point with Berry-phase polarisation, 8 runs (20 atoms, 4×4×4 k-mesh, spin-polarised): 12 to 28 s each on 16 vCPUs, summing to 2.3 min.", "HSE06 single point (20 atoms, 16 k-points, spin-polarised): 18 s on 16 vCPUs (AMD EPYC).", "HSE06 DFPT permittivity and Born charges with their ground state (20 atoms, 16 k-points, spin-polarised): 3.8 min on 32 vCPUs (AMD EPYC).", "PBEsol+U single point, 3 runs (20 atoms, spin-polarised): from 14 s (32 k-points) to 27 s (196 k-points) on 4 vCPUs (AMD EPYC), summing to 59 s.", "PBEsol+U single point with band energies, 4 runs (20 atoms, 196 k-points, spin-polarised): from 11 s (bands at 47 k-points) to 26 s (bands at 23 k-points) on 16 vCPUs, summing to 68 s.", "PBEsol+U DFPT permittivity and Born charges with their ground state (20 atoms, 16 k-points, spin-polarised): 26 s on 16 vCPUs (Intel Xeon).", "PBEsol+U DFPT permittivity and Born charges with their ground state (20 atoms, 64 k-points, further k-points of its own for the field's response, spin-polarised): 79 s on 16 vCPUs (Intel Xeon).", "PBEsol+U relaxation (20 atoms, 32 k-points, spin-polarised, 5 steps): 21 s on 4 vCPUs (AMD EPYC).", "PBEsol+U DFPT Γ-point phonons, permittivity and Born charges with their ground state (20 atoms, 64 k-points, further k-points of its own for the field's response, spin-polarised): 3.7 min on 16 vCPUs (Intel Xeon).", "Together these used 5.1 vCPU-hours."]}}